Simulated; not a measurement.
{"formula": "Sn3Sb2Se6", "space_group": "P-3", "property": "Mössbauer parameters", "of": {"nucleus": "121Sb"}, "method": {"name": "r²SCAN+rVV10", "program": "dft", "known_error": "In our tests its isomer shifts missed 16 measured ones by 0.5 mm/s on average, and its quadrupole couplings missed 83 measured ones of various elements, three of them Sb's, by 10% in the median."}, "notes": ["The parameters are for atoms at rest. Velocities are for the γ ray of 37.13 keV. The coupling is eQVzz, for the ground level's tabulated quadrupole moment Q of −543 mb (Stone, IAEA, INDC(NDS)-0833, 2021).", "The isomer shift is against InSb, from the density at the nucleus by a straight line that is fitted to the measured shifts of 16 sites. In our tests that line put InSb itself at +0.47 mm/s, and not at zero. How well it ranks similar crystals hasn't been tested.", "Spin–orbit coupling is left out, which can move the gradients at and beside Sn and Sb. In our tests it moved some heavy elements' by next to nothing, and Bi's in Bi₂Se₃ by over half."], "caution": "The crystal's structure or ground state is in some doubt; see the notes after the results.", "values": {"sites": {"Sb": {"isomer_shift_mm_per_s": -4.66, "quadrupole_coupling_mm_per_s": 7.96, "Vzz_1e21_V_per_m2": -18.2, "asymmetry": 0, "Vzz_axis": "along c"}}}, "structure": {"cell": {"a": 7.335, "c": 6.886}, "sites": [["Sn", "1a", 0, 0, 0], ["Sn", "2d", "1/3", "2/3", 0.4506], ["Sb", "2d", "1/3", "2/3", 0.952], ["Se", "6g", 0.0634, 0.3492, 0.7382]], "relaxed_in": "r²SCAN+rVV10", "starting_structure": "a calculated one from the Alexandria database"}, "ground_state": {"method": "r²SCAN+rVV10", "program": "dft", "energy_above_hull_meV_per_atom": 96, "magnetic_order": "none"}, "notes_on_the_results": {"notes": ["By Löwdin's projections, Sb's valence shell holds 1.82 s and 2.57 p electrons, of which the p orbital along the axis of Vzz holds 0.97 electrons, and the two across it 0.80 each on average. These counts move charge from anions to cations, so they compare only between sites with like neighbours, and to about 0.03 electron. In our tests an imbalance of under 0.2 electron followed the gradient poorly. In a few test crystals an s electron was worth about −19 mm/s of shift, and a p electron +1.", "The remaining notes are on the crystal's structure and ground state.", "The ground state's bands, in r²SCAN+rVV10, touch or overlap only slightly, and that functional can close a real gap."]}, "run_times": {"this_property": ["r²SCAN+rVV10 single point with electric field gradients, 2 runs (11 atoms): 12 s (324 k-points) and 25 s (768 k-points) on 16 vCPUs (AMD EPYC).", "r²SCAN+rVV10 single point (11 atoms, 324 k-points): 18 s on 16 vCPUs (AMD EPYC).", "Together these used 15 vCPU-minutes."]}}